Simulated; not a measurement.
{"formula": "PrOI", "space_group": "P4/nmm", "property": "Seebeck coefficient against doping and temperature", "of": {"carriers": "holes"}, "method": {"name": "Boltzmann equation at a constant relaxation time, on r²SCAN's bands with spin–orbit coupling and without rVV10", "program": "VASP 6.6.1 and BoltzTraP2 26.3.1", "known_error": "In our only tests with gaps over 1 eV in r²SCAN, on three oxides and TiCoSb, whose gaps reach 2.2 eV, it fell short of all 14 measured coefficients, typically by a third. Our checks add no k-points between the lines that a note describes, so a value can occasionally be off by several times what they show, above all where many bands cross near an edge, as in a supercell."}, "notes": ["The bands are VASP's, with its own PAW files, since our DFT code can't give spin–orbit coupling with the PAW files that we made to hold 4f in the core. So their gap without the coupling can differ from the ground state's.", "Each mass is that of one parabolic band with as many holes and the same conductivity or Seebeck coefficient.", "The values without an axis are for grains of all orientations side by side.", "While one sign of carrier conducts, the coefficient depends on how the relaxation time changes with energy, and not on its length. The second set of values has scattering in proportion to the density of states, which in doped crystals missed measurements by more, nearly always falling short, and sometimes had the wrong sign.", "The highest power factor is sought among the dopings of 10¹⁷ to 10²¹ per cm³ that give the coefficient the carriers' own sign, and leave the Fermi level within 0.5 eV of the gap.", "Doping only moves the Fermi level in the static crystal's bands, which is crude at 10²¹ per cm³. Phonon drag and polarons are left out, and whether the crystal can be so doped or so heated isn't calculated.", "The remaining notes are on the crystal's structure and ground state.", "Pr is calculated as trivalent, with its 4f electrons held in the core, so their moment and levels are left out. Its PAW file is pslibrary's, regenerated with an added f projector that was set by agreement with VASP.", "Pr's filled 4f level can really lie above the anions' bands, and narrow the gap greatly.", "The gap in r²SCAN+rVV10 is usually too narrow, unless a real 4f level lies inside it.", "With spin–orbit coupling a gap in r²SCAN+rVV10 is usually too narrow, so it needn't be nearer the real one than the gap without.", "The ground state's values with spin–orbit coupling are our DFT code's without it, plus the changes that VASP finds in r²SCAN, since our DFT code can't add it with our PAW files that hold 4f electrons in the core."], "caution": "The crystal's structure or ground state is in some doubt; see the notes after the results.", "values": {"net_doping_per_cm3": [1e+18, 1e+19, 1e+20, 1e+21], "seebeck_coefficient_microvolt_per_K": {"300 K": [560, 367, 196, 64], "600 K": [676, 478, 285, 115], "900 K": [732, 534, 337, 155]}, "seebeck_coefficient_with_scattering_by_density_of_states_microvolt_per_K": {"300 K": [448, 257, 115, 35], "600 K": [587, 390, 208, 68], "900 K": [656, 458, 265, 98]}, "seebeck_coefficient_by_axis_microvolt_per_K": {"a": {"300 K": [552, 359, 192, 67], "600 K": [677, 479, 288, 122], "900 K": [739, 541, 345, 165]}, "c": {"300 K": [584, 388, 206, 55], "600 K": [672, 474, 278, 93], "900 K": [712, 513, 316, 123]}}, "conductivity_over_relaxation_time_1e18_per_ohm_m_s": {"300 K": [0.023, 0.23, 2.2, 20], "600 K": [0.021, 0.21, 2.1, 19], "900 K": [0.019, 0.19, 1.9, 17]}, "conductivity_over_relaxation_time_by_axis_1e18_per_ohm_m_s": {"a": {"300 K": [0.026, 0.26, 2.4, 22], "600 K": [0.023, 0.23, 2.3, 21], "900 K": [0.021, 0.21, 2.1, 20]}, "c": {"300 K": [0.018, 0.18, 1.8, 17], "600 K": [0.017, 0.17, 1.7, 15], "900 K": [0.015, 0.15, 1.5, 12]}}, "fermi_level_below_the_valence_band_top_eV": {"300 K": [-0.09, -0.03, 0.04, 0.18], "600 K": [-0.26, -0.14, -0.01, 0.17], "900 K": [-0.45, -0.27, -0.09, 0.14]}, "conductivity_mass_in_electron_masses": {"300 K": [1.2, 1.2, 1.3, 1.4], "600 K": [1.3, 1.3, 1.4, 1.5], "900 K": [1.5, 1.5, 1.5, 1.6]}, "seebeck_mass_in_electron_masses": {"300 K": [1.7, 1.7, 2.0, 2.2], "600 K": [2.1, 2.1, 2.1, 2.1], "900 K": [2.1, 2.1, 2.1, 2.1]}, "highest_power_factor_over_relaxation_time_1e10_W_per_m_K2_s": {"300 K": 10, "600 K": 26, "900 K": 42}, "doping_at_that_power_factor_per_cm3": {"300 K": 3e+20, "600 K": 6e+20, "900 K": 1e+21}, "seebeck_coefficient_at_that_power_factor_microvolt_per_K": {"300 K": 121, "600 K": 148, "900 K": 158}, "gap_of_these_bands_eV": 3.71}, "structure": {"origin_choice": 2, "cell": {"a": 4.107, "c": 9.202}, "sites": [["Pr", "2c", 0.25, 0.25, 0.1282], ["O", "2a", 0.75, 0.25, 0], ["I", "2c", 0.25, 0.25, 0.668]], "relaxed_in": "r²SCAN+rVV10", "starting_structure": "a measured one from the Crystallography Open Database"}, "ground_state": {"method": "r²SCAN+rVV10", "program": "our DFT code", "energy_above_hull_meV_per_atom": 0, "magnetic_order_without_4f_moments": "none"}, "notes_on_the_results": {"notes": ["The bands have a gap of 3.71 eV, against a gap of 4.07 eV without spin–orbit coupling. The 4f electrons of Pr are held in the core. That leaves out their moments, which would scatter the carriers, and their levels, which may lie in the gap and trap them.", "Within 0.3 eV of their top, the valence bands have maxima at Γ (one valley) and at Γ (one valley, 0.06 eV lower).", "The sums count the calculated bands' states within 1.2 eV of the band edges, with BoltzTraP2's limit on the Fermi function's argument (fd._FD_XMAX) set to 60. For the second set, our script finds the mean squared velocity at each energy in bins of 0.005 meV, on up to eight randomly shifted k-meshes.", "BoltzTraP2 interpolated the bands from 747 k-points that symmetry leaves distinct, and misses further points near the edges by about 1 meV. The crystal's lattice planes lie up to 9.2 Å apart, so each k-point near a band edge was put on a line of 16 across the zone, at right angles to those planes. As a check, the sums were repeated with lines of half as many, and with a Fourier series that is smoother from one line to the next, each time with other random shifts. That changes the given tables of Seebeck coefficients and conductivities by 2% or less, with a coefficient's size taken as at least 86 μV/K and at most 500.", "The remaining notes are on the crystal's structure and ground state.", "The ground state's band edges weren't searched for again with spin–orbit coupling, so its gap with that may be too wide."]}, "run_times": {"this_property": ["VASP, r²SCAN single point, 2 runs (6 atoms): 35 s (32 k-points, light settings) and 1.8 min (128 k-points) on 4 vCPUs (AMD EPYC).", "VASP, r²SCAN single point with band energies (6 atoms, 64 k-points, bands at 86 k-points): 3.6 min on 4 vCPUs (AMD EPYC).", "VASP, r²SCAN+SOC single point with band energies, 6 runs (6 atoms, 64 k-points): from 3.1 min (bands at 18 k-points) to 13 min (bands at 198 k-points) on 16 vCPUs (AMD EPYC), summing to 54 min.", "BoltzTraP2, band interpolation and Boltzmann transport, 3 runs (6 atoms, 9 bands): from 19 s (408 irreducible k-points) to 23 s (747 irreducible k-points) on 4 vCPUs (Intel Xeon), summing to 61 s.", "BoltzTraP2, band interpolation and search for valleys (6 atoms, 9 bands, 159 irreducible k-points): 3 s on 4 vCPUs (Intel Xeon).", "Together these used 15 vCPU-hours."]}}